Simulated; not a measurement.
{"property": "binding energies and charge levels of a defect pair", "host": "zinc-blende ZnTe", "formula": "ZnTe", "space_group": "F-43m", "defect": "P on a site of Te next to an interstitial H", "symbol": "P_Te–H_i", "method": "The defects' values and the gaps are calculated by DFT, and not measured. The main ones are the hybrid HSE06's, with r²SCAN's beside them where those were obtained. The program is the DFT code (and for some runs version 0.2.0), a plane-wave PAW code, at 420 eV, with one mean-value k-point in each supercell. In every functional the cell is held at r²SCAN's lattice, and the host's sites and the distances between them are r²SCAN's. At each charge r²SCAN relaxed many starts in the small cell (sites, bonds made or broken, spins and random moves), and the best of those in the main cell. HSE06 then relaxed the best few at the charges that might be stable, with further starts where a carrier might settle on one atom. Charged cells have Kumagai and Oba's correction (Phys. Rev. B 89, 195205), by our own code, with the static permittivity. Band edges are the perfect crystal's in the same functional, a hybrid's from a coarse mesh plus r²SCAN's change to a fine one, and they aren't shifted to the measured gap. As a check of the size, r²SCAN's lowest structures were relaxed again in the large cell. There is no spin–orbit coupling, dispersion term or vibrational energy. Each run's spin is collinear and fixed. Open shells with no net spin were tried only on dangling bonds in a covalent crystal, or where some moments had turned over by themselves. Holes on separate anions were mostly tried only with parallel spins, so their net spin is undecided.", "known_error": "Against 60 measured levels of pairs, most of them in Si and none a deep one in an oxide, this method's HSE06 missed by 0.09 eV on average and by at most 0.42, so close levels or spins may be in the wrong order, and 14 of the 60 came out metastable or at or beyond a band's edge. Against 18 measured binding energies HSE06 missed by 0.21 eV on average and by at most 0.74, nearly always binding too strongly. Other functionals' values weren't checked against measurements. Levels in wide-gap oxides and nitrides are probably less sure, since they move with the share of exact exchange. The large cell moved about 95% of r²SCAN's levels and bindings by 0.09 eV or less, though it tends to move a layered host's further. Searching 61 defects again, with three times the random moves, found a lower state in HSE06 for 5 of them, by 0.2 to 0.5 eV, and at 7 of 183 stable charges.", "definitions": "The two parts are nearest neighbours of their kinds of site, and an interstitial lies beside its partner or on an atom beside it. A binding energy is the separate parts' energy less the pair's, so it's positive where they attract. At a fixed charge the parts share it in the cheapest way that their counted states allow, which may leave a hole (h⁺) or an electron (e⁻) to the crystal. At a given Fermi level each has its own stable charge, and electrons come and go at that level. A neutral defect is the lowest of its neutral state and its charged ones with their carriers given to the crystal, at the band's edge or self-trapped. Each charge has the lowest sites, shape and spin that were found for it, so a level may join states on unlike sites. Levels are thermodynamic. Stable charges, structures and unlabelled values are HSE06's. A level at or just beyond an edge is of a localised state, and may lie inside the real gap, above all where HSE06's is too narrow. Another functional's values are for the same charges, from its own valence band, and may lie outside its own gap. They're left out where no such state was obtained in it, or its lowest isn't counted. A state isn't counted if a carrier has over 30% of its weight spread on the far half of the atoms, so shallow, hydrogen-like levels are missing, and such a donor or acceptor shows as charged across the gap. Nor is one in which the host breaks down at an extreme charge, by joining its anions with more holes than the parts bring or by further atoms leaving their sites, though most that have a milder charge's shape do count, as do most pairs with v_O at +2. Such states weren't searched in full. A state's energy is its cell's less the perfect cell's, with its electrons exchanged at the valence band's top and no reservoir for its atoms. Its nearest atoms are in Å from its middle. An atom's moment is the spin in its share of the cell, which can be a neighbour's dangling bond's. A small v is a vacancy.", "notes_with_values_in_HSE06_unless_they_name_another_method": ["Some of these results are doubtful; see the notes after them."], "band_gap_eV": {"HSE06": 2.24, "r2SCAN": 1.79}, "binding_energies": {"at_fixed_charge": [{"reaction": "P_Te(-1) + H_i(+1) → P_Te–H_i(0)", "binding_eV": {"HSE06": 1.32, "r2SCAN": 1.26, "r2SCAN_in_the_large_cell": 1.25}}, {"reaction": "P_Te(-1) + H_i(-1) → P_Te–H_i(-2)", "binding_eV": {"HSE06": -0.28, "r2SCAN": -0.26, "r2SCAN_in_the_large_cell": -0.26}}], "by_fermi_level_in_HSE06": [{"fermi_level": "the valence band's top", "reaction": "P_Te(-1) + H_i(+1) → P_Te–H_i(0)", "binding_eV": {"HSE06": 1.32}}, {"fermi_level": "mid-gap", "reaction": "P_Te(-1) + H_i(+1) → P_Te–H_i(0)", "binding_eV": {"HSE06": 1.32}}, {"fermi_level": "the conduction band's bottom", "reaction": "P_Te(-1) + H_i(-1) → P_Te–H_i(-2)", "binding_eV": {"HSE06": -0.28}}], "between_neutral_defects_in_HSE06": {"binding_eV": {"HSE06": 2.92}, "with_their_carriers_in_the_crystal": ["P_Te(-1)"]}}, "stable_charges_in_HSE06": [0, -2], "charge_transition_levels": [{"transition": "(0/-2)", "above_valence_band_eV": {"HSE06": 1.94, "r2SCAN": 1.58, "r2SCAN_in_the_large_cell": 1.58}, "below_conduction_band_in_HSE06_eV": 0.3}], "levels_of_metastable_charges_between": [{"transition": "(-1/-2)", "above_valence_band_eV": {"HSE06": 1.25, "r2SCAN": 0.92}, "below_conduction_band_in_HSE06_eV": 0.99}], "parts_alone": {"P_Te": {"stable_charges_in_HSE06": [-1], "charge_transition_levels": []}, "H_i": {"stable_charges_in_HSE06": [1, -1], "charge_transition_levels": [{"transition": "(+1/-1)", "above_valence_band_eV": {"HSE06": 1.14, "r2SCAN": 0.82, "r2SCAN_in_the_large_cell": 0.82}, "below_conduction_band_in_HSE06_eV": 1.1}], "levels_of_metastable_charges_between": [{"transition": "(+1/0)", "above_valence_band_eV": {"HSE06": 1.6, "r2SCAN": 1.22, "r2SCAN_in_the_large_cell": 1.22}, "below_conduction_band_in_HSE06_eV": 0.64}, {"transition": "(0/-1)", "above_valence_band_eV": {"HSE06": 0.68, "r2SCAN": 0.42, "r2SCAN_in_the_large_cell": 0.42}, "below_conduction_band_in_HSE06_eV": 1.55}]}}, "states": [{"method": "HSE06", "charge": 2, "stable_for_fermi_levels_eV": null, "net_spin_μB": 0, "structure": "One Te lies between the sites, with 1 P at 2.53 Å, 3 Zn at 2.62 to 2.81 Å and 1 H at 3.05 Å. One P lies between the sites, with 1 H at 1.43 Å, 2 Zn at 2.43 Å and 1 Te at 2.53 Å. One H lies between the sites, with 1 P at 1.43 Å and 1 Zn at 2.49 Å. A 4-fold site of Te is empty, 1.07 Å from the Te, 3.58 Å from the P and 3.93 Å from the H. A 4-fold site of Te is empty, 3.33 Å from the Te, 1.00 Å from the P and 0.91 Å from the H. The two empty sites are 4.32 Å apart.", "energy_eV": {"HSE06": 6214.025}, "of_which_Kumagai_Oba_correction_eV": 0.336}, {"method": "HSE06", "charge": 0, "stable_for_fermi_levels_eV": [0.0, 1.94], "net_spin_μB": 0, "structure": "One P lies 0.33 Å from a 4-fold site of Te, with 1 H at 1.43 Å and 3 Zn at 2.35 Å. One H lies between the sites, with 1 P at 1.43 Å and 1 Zn at 2.09 Å. Those two atoms are 1.43 Å apart.", "energy_eV": {"HSE06": 6213.275}, "of_which_Kumagai_Oba_correction_eV": 0, "nearest_atoms": ["P -0.41 -0.41 0.41", "H 0.41 0.41 -0.41", "Zn 1.62 1.61 -1.62", "Zn -1.66 1.15 1.66", "Zn -1.66 -1.66 -1.15", "Zn 1.15 -1.66 1.66", "Te -0.26 2.86 -2.87", "Te 2.87 2.86 0.26", "Te 2.88 -0.27 -2.87"]}, {"method": "HSE06", "charge": -1, "stable_for_fermi_levels_eV": null, "net_spin_μB": 1, "structure": "One Zn lies between the sites, with 3 Te at 2.67 Å, 1 H at 3.01 Å and 3 Zn at 3.18 Å. One P lies on a 4-fold site of Te, with 1 H at 1.41 Å and 3 Zn at 2.34 Å. One H lies between the sites, with 1 P at 1.41 Å, 4 Zn at 3.01 to 3.03 Å and 3 Te at 3.48 to 3.49 Å. A 4-fold site of Zn is empty, 1.52 Å from the Zn, 2.90 Å from the P and 1.49 Å from the H. Its largest moments, in μB, are 0.39 on Zn.", "energy_eV": {"HSE06": 6215.905}, "of_which_Kumagai_Oba_correction_eV": 0.133}, {"method": "HSE06", "charge": -2, "stable_for_fermi_levels_eV": [1.94, 2.24], "net_spin_μB": 0, "structure": "One H lies between the sites, with 2 Zn at 1.71 to 1.75 Å. One P lies on a 4-fold site of Te, with 4 Zn at 2.32 to 2.33 Å. Those two atoms are 3.11 Å apart. Of the host's other atoms, these have drawn together: Zn–Zn from 4.32 to 2.93 Å.", "energy_eV": {"HSE06": 6217.151}, "of_which_Kumagai_Oba_correction_eV": 0.473, "nearest_atoms": ["H 0.04 1.55 -0.06", "P -0.04 -1.55 0.06", "Zn -0.98 2.53 -1.03", "Zn 0.93 0.31 -0.92", "Zn -1.33 -2.85 -1.36", "Zn 1.38 -2.85 1.35", "Zn -1.41 -0.23 1.41", "Zn 1.59 3.08 1.56", "Te 3.12 1.56 0.03", "Te 0.00 1.51 3.02", "Te 0.08 4.68 0.06", "Te -3.09 1.44 0.09", "Te 0.06 1.48 -3.21"], "next_state_found": {"method": "HSE06", "higher_by_eV": {"HSE06": 0.03}, "net_spin_μB": 0, "structure": "One H lies between the sites, with 2 Zn at 1.74 Å. One P lies on a 4-fold site of Te, with 4 Zn at 2.32 to 2.35 Å. Those two atoms are 3.14 Å apart. Of the host's other atoms, these have drawn together: Zn–Zn from 4.32 to 2.92 Å."}}], "search": {"charges_tried": [-4, -3, -2, -1, 0, 1, 2, 3, 4], "r2SCAN_relaxations_in_the_small_cell": 407, "r2SCAN_relaxations_in_the_main_cell": 38, "HSE06_relaxations": 13}, "host_crystal": {"lattice": "relaxed in r²SCAN", "primitive_cell_Å": ["3.0569 -3.0569 0.0000", "-3.0569 0.0000 -3.0569", "3.0569 3.0569 0.0000"], "atoms_Å": ["Zn 0.0000 0.0000 0.0000", "Te 1.5284 -1.5284 -1.5284"], "static_permittivity_in_r2SCAN_xx_yy_zz": [10.5, 10.5, 10.5], "supercells": {"small": {"atoms": 64, "nearest_image_Å": 12.2}, "main": {"atoms": 216, "nearest_image_Å": 18.3, "matrix": [[-3, -6, -3], [-3, 0, 3], [-3, 0, -3]], "k_point": [0.23, -0.23, -0.25]}, "large": {"atoms": 384, "nearest_image_Å": 24.5}}}, "notes_on_the_results": {"notes_with_values_in_HSE06_unless_they_name_another_method": ["For P_Te(0), 1 of 5 relaxations in HSE06 gave no result, so a lower state may be missing."]}, "run_times": ["search of many r²SCAN relaxations, four at a time, in the small cell, 13 runs (64 to 65 atoms): 1,428 to 4,513 s each on 16 vCPUs (AMD EPYC, Intel Xeon).", "r²SCAN relaxation, in the main cell, 39 runs: 6 to 34 s each on one H100.", "HSE06 band edges, in the primitive cell (2 atoms): 12 s on 32 vCPUs (AMD EPYC).", "r²SCAN band edges, in the primitive cell, 2 runs (2 atoms): 6 to 27 s each on 32 vCPUs (AMD EPYC).", "HSE06 relaxation, in the main cell, 14 runs: 19 to 5,444 s each on one H100.", "r²SCAN relaxation, in the large cell, 3 runs: 12 to 19 s each on one H100."]}